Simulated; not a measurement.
{"formula": "Y2SiO4(CO3)", "space_group": "P-1", "property": "surface energy and band edges", "of": {"face": "(1 0 0)", "termination": "O, with 2 O at 0.83 Å beneath it as cut"}, "method": {"name": "r²SCAN on a slab, with HSE06 for the band edges that are marked so", "program": "dft", "known_error": "In our tests on ten faces, ionisation energies were on average 0.4 eV off in HSE06 and 0.8 in r²SCAN, and up to 1.1 and 1.7 too low (MgO), and seven faces' affinities 0.3 and 0.4 eV off on average, and up to 0.9 and 1.2; the surface energy is untested."}, "notes": ["The band edges are the crystal's own, and leave out the face's states in the gap.", "The cut isn't flat, but goes round some atoms.", "The cut breaks 18.4 Y–O (2.29 to 2.48 Å) bonds per nm², for the two new faces together.", "The slab is bare and stoichiometric. A learned potential (PET-OMat) chose its cut and starting positions, from which r²SCAN relaxed it, with its middle held. A reconstruction may have been missed.", "The remaining notes are on the crystal's structure and ground state.", "The gap in r²SCAN is typically 20 to 30% too narrow, by our tests."], "structure": {"cell": {"a": 6.464, "b": 6.579, "c": 6.654, "alpha": 95.62, "beta": 116.35, "gamma": 92.57}, "sites": [["Y", "2i", 0.2437, 0.3317, 0.3113], ["Y", "2i", 0.2489, 0.0858, 0.7983], ["Si", "2i", 0.2365, 0.842, 0.2587], ["C", "2i", 0.3054, 0.5891, 0.7666], ["O", "2i", 0.0204, 0.2483, 0.9377], ["O", "2i", 0.1567, 0.7159, 0.75], ["O", "2i", 0.1679, 0.0161, 0.4114], ["O", "2i", 0.2348, 0.4031, 0.6653], ["O", "2i", 0.3727, 0.6679, 0.4072], ["O", "2i", 0.3862, 0.9667, 0.1591], ["O", "2i", 0.4774, 0.3538, 0.122]], "relaxed_in": "r²SCAN", "starting_structure": "a measured one from the Crystallography Open Database", "slab": {"atoms": 66, "thickness_A": 17.3, "surface_cell": {"a": 6.58, "b": 6.65, "gamma": 95.6}}}, "values": {"surface_energy_J_per_m2": 0.94, "ionisation_energy_eV": 7.56, "electron_affinity_eV": 1.98, "ionisation_energy_hse06_eV": 8.46, "electron_affinity_hse06_eV": 1.58, "gap_at_face_eV": 5.23, "filled_surface_states_above_valence_top_eV": 0.21, "empty_surface_states_below_conduction_bottom_eV": 0.13, "tensile_surface_stress_averaged_over_directions_N_per_m": 2.0, "outer_atoms_move_out_from_slab_middle_A": {"O": -0.21}}, "ground_state": {"method": "r²SCAN", "program": "dft", "energy_above_hull_meV_per_atom": 0, "magnetic_order": "none"}, "run_times": {"this_property": ["The learned potential PET-OMat, first guess at the structure, which DFT may not use (22 atoms): 10 s on 4 vCPUs (AMD EPYC).", "The learned potential PET-OMat, screening and relaxations of candidate slabs, 3 runs (at most 128 atoms): from 3.5 min (1 face) to 13 min (13 faces) on 16 vCPUs, summing to 20 min.", "r²SCAN relaxation in a fixed cell, 6 runs (9 k-points, cell with vacuum): from 23 s (44 atoms, 7 steps) to 46 s (44 atoms, 12 steps) on 16 vCPUs (AMD EPYC), summing to 3.2 min.", "r²SCAN single point, 9 runs: from 7 s (22 atoms, 80 k-points) to 27 s (66 atoms, 16 k-points, cell with vacuum) on 16 vCPUs (AMD EPYC), summing to 2.9 min.", "r²SCAN single point, 3 runs (44 atoms, 4 k-points, cell with vacuum): 26 to 28 s each on 4 vCPUs (AMD EPYC), summing to 81 s.", "r²SCAN single point with band energies, 3 runs (66 atoms, 16 k-points, bands at 20 k-points, cell with vacuum): 42 to 44 s each on 16 vCPUs (AMD EPYC), summing to 2.2 min.", "r²SCAN single point with band energies, 2 runs (22 atoms, bands at 1 k-point): 11 s (3×3×3 k-mesh) and 12 s (36 k-points) on 4 vCPUs (AMD EPYC).", "HSE06 single point with band energies (22 atoms, 3×3×3 k-mesh, bands at 5 k-points): 33 s on 16 vCPUs (AMD EPYC).", "HSE06 single point, 3 runs (44 atoms, 4 k-points, cell with vacuum): 5.0 to 7.3 min each on 16 vCPUs (AMD EPYC), summing to 17 min.", "Together these used 12 vCPU-hours.", "These runs were for 3 cuts of its faces together."]}}